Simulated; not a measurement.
{"formula": "NaAsS2", "space_group": "P2_1/c", "property": "relaxed structure and ground state", "method": {"name": "PBE0", "program": "dft", "in_general": "The crystal is relaxed with density functional theory in a plane-wave PAW code, using PBE0, a hybrid functional with a quarter of exact exchange, with spin. DFT starts from a learned potential's guess (PET-MAD or PET-OMat) where that lies near the starting structure, and from the starting structure too where the guess goes far. A few collinear magnetic orders are tried wherever a moment survives, and the relaxation keeps the starting symmetry unless such an order lowers it. All this is at 0 K, for perfectly ordered crystals, without zero-point energy, spin–orbit coupling, a Hubbard U or long-range dispersion forces. Here r²SCAN relaxes each crystal first and searches its magnetic orders. PBE0 then relaxes it again on a coarser k-mesh, and its energy is corrected to the usual mesh by the change that r²SCAN shows between the two. In HSE06, where we tested it, that leaves an error of about 2 meV per atom in an insulator, and up to 20 in a metal. Where both functionals give a crystal no moments and a gap of over 0.15 eV, and r²SCAN shows that the coarser mesh displaces its structure, that is corrected in the same way.", "caveats": ["Here k is in the reciprocal axes of the conventional cell. PBE0 is meant for wide gaps. In our tests, those that it put under 5 eV were 0.5 eV too wide on average, though ZnO's and AgCl's were a little too narrow."]}, "structure": {"cell": {"a": 5.946, "b": 11.657, "c": 5.592, "beta": 89.58}, "sites": [["Na", "4e", -0.0094, 0.1248, 0.2585], ["As", "4e", 0.4334, 0.1459, 0.7379], ["S", "4e", 0.0699, 0.1269, 0.7581], ["S", "4e", 0.5033, 0.6635, 0.1712]], "relaxed_in": "PBE0", "starting_structure": "a measured one from the Crystallography Open Database", "before_relaxation": {"space_group": "P2_1/c", "cell": {"a": 5.859, "b": 11.291, "c": 5.569, "beta": 92.95}, "sites": [["Na", "4e", 0.0095, 0.1246, 0.2687], ["As", "4e", 0.4606, 0.1416, 0.7779], ["S", "4e", 0.0922, 0.1242, 0.7753], ["S", "4e", 0.4768, 0.6607, 0.1303]]}}, "values": {"volume_Å3_per_atom": 24.22, "density_g_per_cm3": 2.78, "formation_energy_eV_per_atom": -0.665, "band_gap_eV": 2.69, "least_direct_gap_eV": 2.69, "magnetic_order": "none"}, "measured": ["Measured at an unlisted temperature: a = 5.859 Å, b = 11.291 Å, c = 5.569 Å and β = 92.95° (Palazzi and Jaulmes, Acta Crystallographica B 33, 908, 1977; COD 2107325). The relaxed volume is 5.3% larger. In the measured cell, the relaxed fractional coordinates put every atom within 0.28 Å of its measured place."], "notes_on_the_results": {"notes": ["Relaxed NaAsS₂: space group P2_1/c, 16 atoms in the primitive cell, 24.22 Å³ per atom, 2.78 g/cm³", "Neighbours: Na has 6 S at 2.83 to 3.07 Å [NaS₆ octahedron, angles 72 to 106°]. As has 3 S (1 at 2.17, 1 at 2.31 and 1 at 2.33 Å) [AsS₃ trigonal pyramid]. S1 has 1 As at 2.17 Å and 4 Na at 2.83 to 2.96 Å. S2 has 2 As at 2.31 and 2.33 Å (106° apart) and 2 Na at 2.99 and 3.07 Å. The shortest Na–Na distance is 3.97 Å.", "DFT ends in this structure both from the starting structure and from a learned potential's guess. Those two relaxations were in r²SCAN, from whose result PBE0 went on.", "Formation energy: −0.665 eV per atom, from bcc Na (space group Im-3m), grey As (space group R-3m) and orthorhombic S₈ (space group Fddd).", "Magnetism: no moments.", "r²SCAN had relaxed the crystal to 23.65 Å³ per atom.", "Band gap (PBE0): 2.69 eV, direct, at the zone-boundary point k = (0.5, 0, 0). On this structure r²SCAN's gap is 1.52 eV, and direct. Here k is in the reciprocal axes of the conventional cell. PBE0 is meant for wide gaps. In our tests, those that it put under 5 eV were 0.5 eV too wide on average, though ZnO's and AgCl's were a little too narrow."]}, "run_times": {"this_calculation": ["r²SCAN single point, 3 runs (16 atoms): from 14 s (16 k-points) to 28 s (24 k-points, spin-polarised) on 4 vCPUs (Intel Xeon), summing to 68 s.", "r²SCAN single point, 2 runs (16 atoms, 100 k-points): 10 to 17 s each on 16 vCPUs (Intel Xeon).", "r²SCAN relaxation (16 atoms, 24 k-points, 8 steps): 12 s on 16 vCPUs (Intel Xeon).", "r²SCAN relaxation (16 atoms, 16 k-points, 6 steps): 23 s on 4 vCPUs (Intel Xeon).", "PBE0 relaxation (16 atoms, 16 k-points, 8 steps): 3.9 min on 16 vCPUs (Intel Xeon).", "r²SCAN single point with band energies (16 atoms, 24 k-points, bands at 53 k-points): 16 s on 16 vCPUs (Intel Xeon).", "r²SCAN single point with band energies (16 atoms, 24 k-points, bands at 5 k-points): 12 s on 4 vCPUs (Intel Xeon).", "PBE0 single point with band energies (16 atoms, 24 k-points, bands at 1 k-point): 26 s on 16 vCPUs (Intel Xeon).", "Together these used 90 vCPU-minutes."]}}